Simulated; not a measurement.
{"formula": "K2CoSe2", "space_group": "Ibam", "property": "dielectric response", "method": {"name": "r²SCAN+rVV10 finite displacements for the vibrations and the Born charges, by forces and Berry phases, and HSE06 perturbation theory for the electronic permittivity, at 0 K, in its magnetic order", "program": "dft", "known_error": "In our tests of this method on magnetic insulators in which HSE06 gave a value, most of them with a U, the electronic permittivity was typically 5% from the measured one (12 crystals, whose mean errors reached 10%), and the static one typically 7% (15, many measured at room temperature, whose mean errors reached 21%)."}, "notes": ["The indices and the reflectance, at normal incidence, hold well below the gap and above the vibrations, and the polarisability is by Clausius and Mossotti's relation. A single permittivity is a mean over directions, and the single index and the reflectance follow from the mean electronic permittivity. The principal indices are listed lowest first, and the birefringence is their spread.", "Tensors have x along a and y in the plane of a and b, and a Born tensor is that of the atom at its site's listed position, with a row for each direction of the field.", "The listed frequencies are harmonic, at Γ and transverse, with each degenerate set given once. Stability away from Γ wasn't calculated.", "The remaining notes are on the crystal's structure and ground state.", "Without a U, the gap in r²SCAN+rVV10 of a compound with moments on an open d shell can be several times too narrow.", "r²SCAN+rVV10 can choose the wrong magnetic order, or give one to a crystal that really has none."], "caution": "Some of these results are doubtful; see the notes after them.", "values": {"static_permittivity": 6.96, "electronic_permittivity": 4.09, "ionic_permittivity": 2.87, "refractive_index": 2.02, "principal_refractive_indices": [1.931, 1.935, 2.191], "birefringence": 0.26, "reflectance_below_the_gap": 0.114, "electronic_polarisability_Å3_per_formula_unit": 17.1, "static_permittivity_tensor": [[6.72, 0, 0], [0, 5.92, 0], [0, 0, 8.23]], "electronic_permittivity_tensor": [[3.73, 0, 0], [0, 3.74, 0], [0, 0, 4.8]], "born_charges_e": [{"site": "K", "mean": 1.1, "tensor": [[1.16, 0.25, 0], [0.1, 1.11, 0], [0, 0, 1.02]]}, {"site": "Co", "mean": 1.44, "tensor": [[0.9, 0, 0], [0, 0.97, 0], [0, 0, 2.47]]}, {"site": "Se", "mean": -1.82, "tensor": [[-1.6, -0.52, 0], [-0.53, -1.59, 0], [0, 0, -2.26]]}], "infrared_active_frequencies_cm-1": [86, 91, 104, 105, 108, 139, 147, 212, 220, 224], "permittivity_that_each_adds": [0.05, 0.01, 0.21, 0.4, 0.55, 0.44, 0.36, 0.6, 0.11, 0.15], "other_optical_frequencies_cm-1": [64, 80, 87, 94, 98, 107, 111, 115, 118, 122, 133, 141, 164, 183, 191, 191, 240], "highest_polar_longitudinal_frequency_cm-1": 252}, "structure": {"cell": {"a": 6.852, "b": 13.048, "c": 6.302}, "sites": [["K", "8j", 0.1692, 0.3551, 0], ["Co", "4a", 0, 0, 0.25], ["Se", "8j", 0.1871, 0.1033, 0]], "relaxed_in": "r²SCAN+rVV10", "starting_structure": "a calculated one from the Materials Project"}, "ground_state": {"method": "r²SCAN+rVV10", "program": "dft", "energy_above_hull_meV_per_atom": 0, "magnetic_order": "antiferromagnetic"}, "notes_on_the_results": {"notes": ["Those differ slightly, which adds to the error of any difference between the runs, and can by itself fail a check.", "Perturbation theory here doesn't take r²SCAN with spin, so the electronic permittivity is HSE06's, on the same structure. The field's k-mesh was a little too coarse. So HSE06's response is corrected by half of the change that PBEsol+U shows from that mesh to a converged one, since HSE06's electronic permittivity changed by about that share in our tests. Uncorrected, the mean electronic permittivity is 4.04.", "Of the 2.87 that the ions add to the mean permittivity, 0.60 comes from the vibration at 212 cm⁻¹ (kinetic energy 69% Co and 31% Se), 0.55 from that at 108 cm⁻¹ (73% K, 16% Se and 11% Co) and 0.44 from that at 139 cm⁻¹ (74% K and 23% Se). The lowest vibration that adds 0.1 or more is at 104 cm⁻¹ (83% K and 11% Co), and adds 0.21. The polar vibrations' mean frequency, weighted by what each adds and taken over inverse squares, is 132 cm⁻¹.", "The lowest optical vibration's kinetic energy is 96% Se, and the highest one's 63% Co and 35% Se.", "The structure's symmetry forbids piezoelectricity.", "For comparison, the crystal was relaxed again and calculated wholly in PBEsol, with a U of 3.32 eV on Co, without dispersion forces. Its volume there is 0.4% larger. Its gap on the k-mesh is then 2.04 eV. That gives a mean electronic permittivity of 4.87 and a static one of 8.39, with the lowest vibration at 61 cm⁻¹. That relaxation, and any run in PBEsol with phonons or Berry phases, count in this record's times, but not in its values."]}, "run_times": {"this_property": ["r²SCAN+rVV10 finite-difference Γ-point phonons with their ground state (10 atoms, 48 k-points, spin-polarised): 2.8 min on 16 vCPUs (AMD EPYC).", "r²SCAN+rVV10 single point with Berry-phase polarisation, 11 runs (10 atoms, 5×5×5 k-mesh, spin-polarised): 14 to 81 s each on 16 vCPUs, summing to 6.4 min.", "HSE06 single point (10 atoms, 16 k-points, spin-polarised): 28 s on 16 vCPUs (AMD EPYC).", "HSE06 DFPT permittivity and Born charges with their ground state (10 atoms, 16 k-points, spin-polarised): 30 min on 32 vCPUs (AMD EPYC).", "PBEsol+U single point, 8 runs (10 atoms, spin-polarised): from 7 s (16 k-points, light settings) to 28 s (128 k-points) on 4 vCPUs (AMD EPYC), summing to 1.9 min.", "PBEsol+U search for the lowest filling of the orbitals, 3 runs (10 atoms, 16 k-points, spin-polarised, light settings): 9 to 27 s each on 4 vCPUs (AMD EPYC), summing to 46 s.", "PBEsol+U single point with band energies, 4 runs (10 atoms, 128 k-points, spin-polarised): from 15 s to 30 s (both of those: bands at 60 k-points) on 16 vCPUs, summing to 83 s.", "PBEsol+U single point with band energies, 2 runs (10 atoms, 128 k-points, spin-polarised): 31 s (bands at 15 k-points) and 39 s (bands at 30 k-points) on 4 vCPUs (AMD EPYC).", "PBEsol+U DFPT permittivity and Born charges with their ground state (10 atoms, 16 k-points, spin-polarised): 3.9 min on 4 vCPUs (AMD EPYC).", "PBEsol+U DFPT permittivity and Born charges with their ground state (10 atoms, 48 k-points, further k-points of its own for the field's response, spin-polarised): 53 s on 16 vCPUs (AMD EPYC).", "PBEsol+U relaxation (10 atoms, 32 k-points, spin-polarised, 4 steps): 22 s on 4 vCPUs (AMD EPYC).", "PBEsol+U DFPT Γ-point phonons, permittivity and Born charges with their ground state (10 atoms, 48 k-points, further k-points of its own for the field's response, spin-polarised): 1.9 min on 16 vCPUs (AMD EPYC).", "Together these used 20 vCPU-hours."]}}